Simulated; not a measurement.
{"material": "CoGa on InGaAs₂(001)", "family": "semiconductors under one contact", "design": {"semiconductor": "InGaAs2", "face": "(001)", "contact": "CoGa"}, "method": "Our DFT code. The contact is strained by up to 7% to fit the semiconductor's face, in up to eight orientations. For each, the learned potential PET-MAD searches where the two crystals end and how their outer atoms lie. Cells are ranked by its interface energy plus its energy for straining 1 nm of the contact. The lowest four, of those within 0.4 J/m² of the lowest, are relaxed in r²SCAN with PAW at 480 eV. Each alternates semiconductor and contact, with no vacuum and two interfaces, which are searched separately. Unless the face is polar, its barrier is the mean of the two. The electrostatic potential in the semiconductor's middle places the bulk's HSE06 band edges against r²SCAN's Fermi level, and the result is the mean over the cells. A cell's k-mesh is shifted to leave out the zone's centre and its other high-symmetry points, so that r²SCAN's narrow gap holds the Fermi level back less. VASP supplied the edges' small steps from the k-mesh to the true extrema, and the valence edge's rise by spin–orbit coupling.", "check_against_measurements": {"summary": "The calculated electron barriers were compared with 84 published values, for cleanly laid metals and a few silicides on 16 semiconductors, and their difference between two semiconductors under one contact was 0.42 eV off (root mean square), or 0.38 eV without two partly finished cases. Diamond, SiC, GaN and ZnO were then set aside, as their barriers had been 0.6 to 1.2 eV off in separate checks of changing the contact, and on the other eleven it was 0.30 eV off, against 0.58 eV for predicting none, with barriers that were 0.16 eV too low on average, and nearly 0.4 eV on ZnS, ZnTe and CdTe. The difference between two contacts on one III–V crystal was worse than predicting none, and so was that between two nitrides or other such compounds on Si or Ge. On Ge, counting a later comparison, six of the seven contacts that were calculated under 0.35 eV measure 0.49 to 0.60. The ordered alloys, InAs, GaSb, AlSb, AlP, BP, BAs, BeTe, CdSe, the polar faces of CdS, compound contacts on any of these but Si and Ge, hole barriers, interface energies and the effect of changing the face are unchecked.", "properties": {"electron barrier": {"bar": "missed, with an error in a change of 0.42 eV, against a bar of 0.40 and 1.50 for predicting no change, once two partly finished cases are counted", "least_change_taken_as_resolved": "0.45 eV"}}, "failed": {"a barrier's change between two contacts on one III–V crystal": "an error in a change of 0.22 eV, against a bar of 0.40 and 0.17 for predicting no change", "a barrier's change between two nitrides or other such compounds on Si or Ge": "an error in a change of 0.36 eV, against a bar of 0.40 and 0.26 for predicting no change"}}, "no_result": "2 of its 3 cells gave no result, as their electrons didn't reach self-consistency, their distances or energies were impossible, or their runs were lost.", "run_times": ["structure search with the learned potential PET-MAD, 5 runs (138 to 176 atoms): 476 to 865 s each on 16 vCPUs (AMD EPYC, Intel Xeon).", "r²SCAN relaxation in our DFT code, 3 runs (147 to 152 atoms): 1,942 to 3,266 s each on 16 vCPUs (AMD EPYC, Intel Xeon).", "r²SCAN single point in our DFT code, with no result, 2 runs: 4,933 to 13,525 s each on 60 vCPUs (AMD EPYC).", "r²SCAN single point in our DFT code (147 atoms): 1,690 s on 60 vCPUs (AMD EPYC)."]}